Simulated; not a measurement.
{"formula": "AgBSe2", "space_group": "Cc", "property": "band gap under pressure", "method": {"name": "r²SCAN, from cells of slightly less and more volume with the shape and atoms relaxed, at 0 K", "program": "dft", "known_error": "In our tests of r²SCAN on nine mostly stiff crystals without moments, the gap's dE/d ln V was on average 1.0 eV from the measured one and its dE/dP 7 meV per GPa, though a soft crystal's error per GPa can be many times that."}, "notes": ["The remaining notes are on the crystal's structure and ground state.", "r²SCAN puts Cu's and Ag's filled d levels too high, so such a compound's gap is typically 0.6 to 1.1 eV too narrow, and can close."], "caution": "Some of these results are doubtful; see the notes after them.", "values": {"gap_slope_with_pressure_meV_per_GPa": null, "gap_slope_with_log_volume_eV": null, "least_direct_gap_slope_with_log_volume_eV": null, "hydrostatic_bulk_modulus_GPa": 14.5}, "structure": {"cell": {"a": 4.51, "b": 14.973, "c": 5.925, "beta": 111.3}, "sites": [["Ag", "4a", 0, 0.2028, 0], ["B", "4a", 0.1437, 0.4467, 0.8768], ["Se", "4a", 0.1221, 0.3292, 0.74], ["Se", "4a", 0.1384, 0.4398, 0.2107]], "relaxed_in": "r²SCAN", "starting_structure": "a calculated one from the Alexandria database"}, "ground_state": {"method": "r²SCAN", "program": "dft", "energy_above_hull_meV_per_atom": 73, "band_gap_eV": 1.37, "magnetic_order": "none"}, "notes_on_the_results": {"notes": ["With 2% less and more volume (steps of 0.02 in ln V), and the shape and atoms relaxed, the pressure changes by +0.28 and −0.29 GPa, which is a bulk modulus of 14.5 GPa. Each 1% of volume changes a by 0.59%, b by 0.00% and c by −0.04%, and the angles too.", "The r²SCAN gap changes by −55 meV when squeezed and by +81 meV when stretched. Those make no single slope. The squeezed side alone gives a dE/d ln V of 2.74 eV and the stretched side 4.05, and neither counts as a result.", "The least direct gap changes by −150 meV when squeezed and by +16 meV when stretched. Those make no single slope. The squeezed side alone gives a dE/d ln V of 7.49 eV and the stretched side 0.79, and neither counts as a result.", "The remaining notes are on the crystal's structure and ground state.", "Another structure of this formula, one built by analogy with a form of CuBSe₂, in space group I-42d, lies 19 meV per atom below the crystal."]}, "run_times": {"this_property": ["r²SCAN relaxation in a fixed cell, 9 runs (8 atoms, 240 k-points): from 14 s (2 steps) to 29 s (5 steps) on 16 vCPUs, summing to 2.9 min.", "r²SCAN single point with band energies, 3 runs (8 atoms, 48 k-points, bands at 68 k-points): 17 to 22 s each on 4 vCPUs (AMD EPYC), summing to 58 s.", "Together these used 51 vCPU-minutes."]}}